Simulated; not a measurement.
{"formula": "RbTlSnTe2", "space_group": "C2/m", "property": "orbital make-up of the electronic states", "method": {"name": "r²SCAN+rVV10, with Löwdin's projections of the states", "program": "our DFT code", "known_error": "In our tests on 61 crystals, our DFT code and VASP agreed within 0.05 eV on a centre and 1 point on a share nine times in ten, but another choice of orbitals often changes a share by 10 to 60% of itself, and typically moves a centre by 0.1 eV, or by 0.3 for an early metal's d and 0.7 for a metal's p."}, "notes": ["Our DFT code projects the states on free atoms' orbitals, made orthogonal by Löwdin's method, and our own script averages over energy, so counts and shares are approximate.", "A shell's centre is the mean energy of the middle 80% of its filled states, over all its element's atoms, and its marks are the means around their 10% and 90% points. Its count includes its share of the bonds, so a formally empty shell has one too.", "Energies are from the valence-band top, and states are counted down to −17 eV. A shell may have gaps between its marks, so its centre is a mean and needn't be a level. Weight in a distant band can pull a mark far out, and the centre too.", "The shares of the highest filled and the lowest empty state are means over any states that are degenerate with them. Those within 0.3 eV can differ, since a flatter band nearby can outweigh that state.", "The rest of the states lies in shells that aren't named, such as most elements' outer s, or in no orbital, as between the atoms. Most metals' empty p shells aren't projected on, so their neighbours' counts and shares take in part of that weight.", "These states are calculated without spin–orbit coupling, which would split Rb 4p, Sn 5p, Te 5p and Tl 6p."], "caution": "The crystal's structure or ground state is in some doubt; see the notes after the results.", "structure": {"cell": {"a": 19.105, "b": 4.731, "c": 9.446, "beta": 112.62}, "sites": [["Rb", "4i", 0.0951, 0, 0.2708], ["Tl", "4i", 0.2649, 0, 0.8132], ["Sn", "4i", 0.4338, 0, 0.3186], ["Te", "4i", 0.1163, 0, 0.8987], ["Te", "4i", 0.3164, 0, 0.4287]], "relaxed_in": "r²SCAN+rVV10", "starting_structure": "a calculated one from the Alexandria database"}, "values": {"filled_shells": {"Rb 4p": {"electrons_per_atom": 6.0, "centre_eV": -11.83, "lower_mark_eV": -12.0, "upper_mark_eV": -11.4}, "Tl 6s": {"electrons_per_atom": 1.9, "centre_eV": -5.09, "lower_mark_eV": -6.4, "upper_mark_eV": -1.1}, "Tl 6p": {"electrons_per_atom": 1.2, "centre_eV": null, "lower_mark_eV": null, "upper_mark_eV": -1.0}, "Sn 5s": {"electrons_per_atom": 1.7, "centre_eV": -6.43, "lower_mark_eV": -9.7, "upper_mark_eV": -1.3}, "Sn 5p": {"electrons_per_atom": 2.2, "centre_eV": null, "lower_mark_eV": null, "upper_mark_eV": -0.9}, "Te 5s": {"electrons_per_atom": 1.8, "centre_eV": -10.74, "lower_mark_eV": -11.8, "upper_mark_eV": -7.7}, "Te 5p": {"electrons_per_atom": 4.5, "centre_eV": -2.02, "lower_mark_eV": -4.8, "upper_mark_eV": -0.6}}, "shares_within_0.3_eV_of_the_valence_band_top_percent": {"Te 5p": 69, "Tl 6s": 11, "Sn 5s": 7, "Sn 5p": 5, "Tl 6p": 3, "Te 5s": 1, "the rest": 3}, "shares_within_0.3_eV_of_the_conduction_band_bottom_percent": {"Sn 5p": 48, "Te 5p": 18, "Tl 6p": 11, "Sn 5s": 8, "Te 5s": 7, "Tl 6s": 2, "the rest": 5}, "shares_of_the_highest_filled_state_percent": {"Te 5p": 59, "Sn 5s": 15, "Sn 5p": 13, "Tl 6s": 11, "Tl 6p": 1, "the rest": 1}, "shares_of_the_lowest_empty_state_percent": {"Sn 5p": 55, "Tl 6p": 14, "Te 5p": 9, "Te 5s": 9, "Sn 5s": 7, "the rest": 4}}, "ground_state": {"method": "r²SCAN+rVV10", "program": "our DFT code", "energy_above_hull_meV_per_atom": 83, "magnetic_order": "none"}, "notes_on_the_results": {"notes": ["Part of Tl 6p lies far down, among the s bands, which pull its lower mark down to −11.1 eV, and can pull its centre too, which comes out at −3.45 eV, so neither is given as a value.", "Part of Sn 5p lies far down, among the s bands, which pull its lower mark down to −8.9 eV, and can pull its centre too, which comes out at −2.94 eV, so neither is given as a value.", "The highest energy at which Rb 4p holds most of the states is −11.68 eV, with no empty range between that and the next filled states.", "The remaining notes are on the crystal's structure and ground state.", "The crystal's relaxation moved far from the starting structure.", "In r²SCAN+rVV10, a gap as narrow as this crystal's is often half the real one, or less."]}, "run_times": {"this_property": ["Our DFT code, r²SCAN+rVV10 single point with density of states (10 atoms, 196 k-points, 1,008-point k-mesh for the density of states): 44 s on 16 vCPUs (AMD EPYC)."]}}